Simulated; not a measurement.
{"material": "amorphous SiO₂/largely crystalline HfO₂ with an oxide layer of 75% V and 25% Dy", "family": "dipole layers between amorphous silica and largely crystalline hafnia", "design": {"dopant": "V", "codopant": "Dy", "share": 25}, "added_cations_1e14_per_cm2": {"Dy": 1.81, "V": 5.44}, "method": "Learned potentials made this structure. NEP89 quenched the two films, and PET-MAD relaxed them, and then, with every mass set to 25 u, melted the middle of the stack at 5000 K, held it at 3200 K for 4.5 ps, cooled it to 1400 K in 9 ps and then to 100 K, and relaxed it. r²SCAN in our DFT code at 500 eV (PAW, Γ point, dipole correction) then relaxed it for up to 12 steps, towards 0.12 eV/Å. Atoms tagged 0 stayed where the potentials put them, and those tagged 2 moved as one body. The undoped stacks' and crystalline oxides' values were calculated beforehand in our DFT code, with the same PAW files. A threshold shift is the vacuum step of a blank, which is the same stack with a layer of HfO₂, less this stack's. The learned potential is poor for open 4f shells, so it melted Y in place of Dy, and only the DFT relaxation tells the two apart. There Dy is trivalent, with its 4f electrons held in the core, so their levels are left out of the gap.", "check_against_measurements": "This method missed its check: for six elements, differences between mean shifts were 0.32 V off, where 0.25 was allowed and predicting no change gives 0.44. That supports a large change's direction, and not its size. The other quantities are unchecked. Measured with Dy alone, in other stacks: about −0.25 V from a 1 nm cap, of which an unknown share reached the interface (Van Elshocht et al., Journal of Vacuum Science and Technology B 27, 209, 2009). No measured shift was compared for V.", "limits": "There is no silicon channel, gate metal or fixed charge, and the layer was put at the interface by hand. The potentials have no explicit long-range electrostatics. PET-MAD's energies favour large dipoles more than r²SCAN's do, so it probably exaggerates differences between layers. The slab's free faces can set its gap. The melt's height is fixed by an assumed volume for each oxide, which the added thickness mostly repeats.", "note": "This is one small glass. Its step scatters from glass to glass by 0.6 to 1.2 V, depending on the layer, so only the mean of many is a prediction. A state's shares are as our DFT code divides it among the atoms, and another division would give other shares.", "caution": "Some of these results are doubtful; see the notes after them.", "zero_of_the_shifts": "The blank only adds HfO₂ to HfO₂, which should shift nothing, yet its vacuum step lies 0.26 ± 0.05 V from that of the stack with no layer, for an unknown cause. So the zero of these shifts is unsure by about that much, and those from the blank were mostly more negative than the measured ones. This layer's mean shift is negative from the blank and positive from the stack with no layer, so the calculation doesn't show which way it moves a threshold.", "threshold_shift_of_all_cells_V": {"mean": -0.246, "standard_error": 0.07, "cells": 124, "mean_from_the_stack_with_no_layer": 0.017}, "r2SCAN": {"vacuum_step_hafnia_less_silica_eV": -1.451, "slab_gap_eV": 1.603, "highest_filled_state_shares": {"O": 0.96, "Si": 0.0, "Hf": 0.04, "V": 0.0, "Dy": 0.0}, "lowest_empty_state_shares": {"O": 0.24, "Si": 0.0, "Hf": 0.01, "V": 0.74, "Dy": 0.01}, "threshold_shift_V": -0.209, "largest_force_left_eV_per_angstrom": 0.093, "dopants": {"Dy": {"effective_coordination_number": 5.43, "oxygen_bond_angstrom": 2.245, "share_of_its_oxygens_on_Si": 0.33, "share_of_its_oxygens_on_Hf": 0.42}, "V": {"effective_coordination_number": 3.89, "oxygen_bond_angstrom": 1.731, "share_of_its_oxygens_on_Si": 0.13, "share_of_its_oxygens_on_Hf": 0.65}}, "Si_O_Si_bridges": 42, "oxygens_on_one_Si": 12, "O_O_bonds": 0}, "structure_from_the_learned_potentials": {"cell_angstrom": [10.5, 10.5, 30.0], "elements": "O O O O O O Si O O O O Si O Si O O O O O O Si Si O O O Si O O Si Si O O Si O O O Si Si O O O Si O Si O Si O O O O O Si Si Si O O Si Si O Si O Si O Si O O O Si O O O Si O Hf Hf O O Hf O Hf Hf O O Hf O O Hf O O O O O Hf Hf Hf O O O O O O Hf O Hf O O O Hf O Hf O Hf Hf Hf O O Hf O O O O O O Hf O O O O O O O O Hf O O O Hf Hf O O Hf Hf O O O O V Dy O V O O V O Dy V O O O O V O O O V O O O O O", "tags": "01110010100100101010101110010100001011001011010001100111001001001101110112221122112222222111111122212222122211122111112121111222112112212122211111111111111111111111111111", "positions_angstrom": [[5.513, 0.102, 5.632], [9.4, 0.607, 9.901], [0.001, 6.449, 12.696], [6.439, 7.006, 9.967], [1.048, 9.253, 6.395], [4.401, 6.578, 8.52], [4.377, 3.456, 9.758], [0.268, 1.223, 5.59], [6.25, 9.554, 14.11], [9.171, 1.807, 7.577], [7.974, 6.078, 5.462], [5.923, 9.881, 17.863], [6.774, 4.021, 6.441], [9.333, 6.546, 8.204], [6.704, 0.158, 10.081], [2.059, 8.61, 8.709], [7.265, 4.077, 15.248], [5.366, 3.629, 8.522], [9.169, 6.56, 9.804], [2.837, 3.448, 9.082], [5.122, 7.676, 9.407], [8.251, 4.642, 6.241], [5.78, 4.925, 13.346], [7.483, 6.068, 11.793], [8.049, 0.287, 12.353], [6.03, 10.327, 8.646], [4.247, 4.987, 6.478], [4.404, 1.997, 10.464], [10.263, 1.562, 8.729], [2.515, 8.78, 10.244], [8.074, 7.434, 7.649], [4.642, 2.486, 6.223], [9.298, 1.867, 5.957], [9.106, 3.44, 5.519], [3.843, 0.706, 12.577], [2.879, 0.58, 6.131], [7.787, 10.076, 13.829], [1.367, 6.311, 11.778], [4.71, 0.629, 8.105], [7.489, 8.835, 5.536], [7.126, 9.183, 18.736], [4.408, 0.924, 6.515], [1.52, 7.775, 11.036], [3.177, 1.212, 11.225], [7.22, 0.104, 7.592], [6.259, 4.929, 11.779], [5.75, 8.758, 8.409], [9.016, 5.047, 7.63], [2.831, 7.26, 6.575], [1.997, 2.377, 11.318], [2.488, 10.372, 10.567], [1.318, 0.357, 6.511], [1.547, 7.996, 7.301], [1.574, 3.493, 10.179], [2.608, 6.132, 12.737], [1.284, 4.992, 10.758], [7.268, 7.373, 6.216], [4.265, 6.544, 6.898], [8.288, 8.712, 10.862], [5.257, 3.793, 6.91], [1.049, 0.831, 8.048], [5.148, 8.781, 15.08], [5.643, 7.14, 6.256], [7.098, 10.354, 5.98], [7.902, 6.43, 14.354], [4.076, 8.304, 10.458], [0.276, 7.023, 7.584], [8.179, 10.363, 10.76], [7.174, 3.564, 11.763], [0.246, 2.927, 9.438], [8.124, 0.929, 5.318], [7.896, 7.151, 10.64], [8.477, 7.034, 19.807], [0.466, 1.818, 24.251], [0.466, 7.073, 24.249], [5.719, 2.971, 24.672], [6.944, 0.587, 17.406], [3.719, 1.33, 14.414], [9.22, 8.223, 24.674], [9.217, 9.658, 23.145], [2.285, 3.336, 19.491], [0.961, 8.435, 14.809], [2.211, 8.221, 24.675], [7.466, 7.074, 24.254], [7.466, 0.569, 22.664], [3.966, 0.569, 22.662], [2.216, 4.407, 23.152], [5.717, 8.222, 24.682], [9.217, 5.78, 24.622], [5.699, 4.571, 20.999], [6.083, 3.185, 17.756], [2.189, 10.09, 20.974], [8.946, 6.715, 17.833], [0.247, 0.24, 20.534], [6.808, 2.138, 16.086], [0.693, 2.213, 20.008], [7.47, 3.295, 22.858], [3.966, 5.82, 22.667], [0.469, 5.812, 22.67], [9.266, 0.926, 19.18], [0.468, 3.286, 22.86], [3.966, 7.071, 24.254], [5.713, 0.531, 24.619], [2.215, 9.656, 23.144], [4.608, 10.28, 18.657], [0.466, 8.536, 22.851], [2.219, 5.778, 24.624], [5.718, 4.411, 23.148], [4.968, 4.895, 16.041], [9.783, 7.236, 14.308], [4.545, 5.353, 18.728], [5.716, 9.659, 23.15], [9.22, 4.409, 23.151], [7.349, 8.618, 20.593], [9.151, 9.588, 21.068], [8.979, 4.005, 20.848], [4.011, 0.254, 20.511], [5.732, 9.782, 21.076], [2.214, 2.968, 24.68], [8.278, 0.526, 15.123], [3.967, 3.294, 22.863], [5.006, 1.449, 15.913], [3.241, 3.138, 14.148], [4.221, 6.066, 20.583], [3.625, 2.087, 20.123], [9.215, 0.528, 24.618], [3.967, 8.542, 22.865], [0.466, 0.562, 22.666], [6.009, 7.071, 20.601], [9.022, 2.188, 16.987], [7.465, 5.821, 22.67], [8.294, 4.749, 18.551], [8.917, 10.446, 17.441], [9.217, 2.97, 24.677], [5.714, 5.78, 24.622], [2.231, 5.692, 16.153], [7.467, 1.825, 24.247], [7.496, 5.3, 20.431], [7.466, 8.543, 22.863], [2.215, 0.526, 24.616], [3.965, 1.821, 24.248], [9.47, 3.065, 18.96], [4.948, 4.626, 10.818], [2.571, 4.729, 20.821], [0.59, 9.284, 19.117], [8.846, 8.856, 13.845], [4.707, 4.142, 17.538], [10.298, 1.778, 15.085], [7.127, 6.387, 16.769], [7.415, 3.335, 13.504], [5.238, 7.158, 14.792], [2.275, 8.714, 17.158], [6.617, 5.898, 15.266], [2.864, 7.503, 19.698], [3.634, 5.182, 14.248], [1.711, 9.607, 15.695], [0.314, 10.452, 16.505], [9.016, 2.868, 13.646], [3.207, 3.31, 17.65], [3.664, 9.483, 14.97], [0.842, 4.924, 16.556], [0.736, 3.692, 15.472], [1.804, 0.688, 14.781], [6.485, 2.022, 13.936], [1.618, 8.009, 18.636], [0.606, 4.04, 18.178], [0.533, 6.735, 18.305], [9.976, 5.99, 16.057], [5.634, 8.927, 16.616], [9.013, 8.49, 17.004]]}, "structure_after_r2SCAN": {"cell_angstrom": [10.5, 10.5, 30.0], "elements": "O O O O O O Si O O O O Si O Si O O O O O O Si Si O O O Si O O Si Si O O Si O O O Si Si O O O Si O Si O Si O O O O O Si Si Si O O Si Si O Si O Si O Si O O O Si O O O Si O Hf Hf O O Hf O Hf Hf O O Hf O O Hf O O O O O Hf Hf Hf O O O O O O Hf O Hf O O O Hf O Hf O Hf Hf Hf O O Hf O O O O O O Hf O O O O O O O O Hf O O O Hf Hf O O Hf Hf O O O O V Dy O V O O V O Dy V O O O O V O O O V O O O O O", "tags": "01110010100100101010101110010100001011001011010001100111001001001101110112221122112222222111111122212222122211122111112121111222112112212122211111111111111111111111111111", "positions_angstrom": [[5.513, 0.102, 5.632], [9.425, 0.567, 9.857], [0.302, 6.309, 12.888], [6.458, 6.949, 9.936], [1.048, 9.253, 6.395], [4.401, 6.578, 8.52], [4.398, 3.405, 9.762], [0.268, 1.223, 5.59], [6.554, 9.294, 14.032], [9.171, 1.807, 7.577], [7.974, 6.078, 5.462], [6.405, 9.53, 17.811], [6.774, 4.021, 6.441], [9.333, 6.546, 8.204], [6.728, 0.141, 10.081], [2.059, 8.61, 8.709], [7.643, 3.824, 15.194], [5.366, 3.629, 8.522], [9.19, 6.512, 9.802], [2.837, 3.448, 9.082], [5.152, 7.658, 9.403], [8.251, 4.642, 6.241], [6.063, 4.67, 13.377], [7.517, 6.028, 11.783], [8.214, 0.159, 12.309], [6.03, 10.327, 8.646], [4.247, 4.987, 6.478], [4.414, 1.924, 10.414], [10.263, 1.562, 8.729], [2.54, 8.72, 10.246], [8.074, 7.434, 7.649], [4.642, 2.486, 6.223], [9.298, 1.867, 5.957], [9.106, 3.44, 5.519], [3.962, 0.576, 12.508], [2.879, 0.58, 6.131], [8.07, 9.862, 13.739], [1.57, 6.204, 11.843], [4.71, 0.629, 8.105], [7.489, 8.835, 5.536], [7.676, 8.822, 18.627], [4.408, 0.924, 6.515], [1.633, 7.665, 11.079], [3.22, 1.13, 11.21], [7.22, 0.104, 7.592], [6.446, 4.765, 11.79], [5.75, 8.758, 8.409], [9.016, 5.047, 7.63], [2.831, 7.26, 6.575], [2.056, 2.308, 11.33], [2.468, 10.309, 10.592], [1.318, 0.357, 6.511], [1.547, 7.996, 7.301], [1.606, 3.436, 10.206], [2.901, 5.962, 12.67], [1.345, 4.918, 10.816], [7.268, 7.373, 6.216], [4.265, 6.544, 6.898], [8.296, 8.661, 10.784], [5.257, 3.793, 6.91], [1.049, 0.831, 8.048], [5.508, 8.504, 15.041], [5.643, 7.14, 6.256], [7.098, 10.354, 5.98], [8.188, 6.236, 14.362], [4.114, 8.298, 10.452], [0.276, 7.023, 7.584], [8.222, 10.307, 10.702], [7.471, 3.475, 11.719], [0.258, 2.897, 9.484], [8.124, 0.929, 5.318], [7.908, 7.1, 10.614], [8.93, 6.648, 19.733], [0.964, 1.336, 24.197], [0.965, 6.591, 24.195], [6.217, 2.489, 24.619], [7.364, 0.281, 17.371], [4.09, 1.125, 14.371], [9.718, 7.741, 24.62], [9.715, 9.176, 23.091], [2.763, 2.902, 19.436], [1.348, 8.224, 14.779], [2.709, 7.739, 24.621], [7.964, 6.592, 24.2], [7.964, 0.087, 22.611], [4.464, 0.087, 22.608], [2.715, 3.925, 23.098], [6.215, 7.74, 24.628], [9.715, 5.298, 24.569], [6.185, 4.145, 20.93], [6.542, 2.892, 17.682], [2.668, 9.629, 20.907], [9.307, 6.365, 17.75], [0.728, -0.186, 20.484], [7.206, 1.828, 16.011], [1.171, 1.774, 19.934], [7.968, 2.813, 22.804], [4.464, 5.338, 22.613], [0.968, 5.33, 22.616], [9.724, 0.513, 19.125], [0.966, 2.804, 22.806], [4.464, 6.589, 24.2], [6.212, 0.049, 24.565], [2.713, 9.174, 23.09], [5.095, 9.85, 18.636], [0.964, 8.054, 22.797], [2.717, 5.297, 24.57], [6.216, 3.93, 23.094], [5.314, 4.577, 15.98], [10.047, 7.124, 14.465], [4.986, 4.982, 18.679], [6.214, 9.177, 23.096], [9.718, 3.927, 23.097], [7.831, 8.228, 20.526], [9.639, 9.154, 21.012], [9.449, 3.571, 20.787], [4.477, -0.175, 20.476], [6.214, 9.341, 21.015], [2.712, 2.486, 24.626], [8.584, 0.279, 15.043], [4.465, 2.812, 22.809], [5.409, 1.17, 15.874], [3.61, 2.93, 14.167], [4.702, 5.638, 20.548], [4.097, 1.655, 20.077], [9.713, 0.046, 24.564], [4.465, 8.06, 22.811], [0.964, 0.08, 22.612], [6.492, 6.655, 20.564], [9.448, 1.808, 16.94], [7.963, 5.339, 22.616], [8.786, 4.377, 18.491], [9.325, 10.074, 17.393], [9.715, 2.488, 24.624], [6.213, 5.298, 24.568], [2.59, 5.352, 16.122], [7.965, 1.343, 24.193], [7.977, 4.894, 20.375], [7.964, 8.061, 22.809], [2.713, 0.044, 24.562], [4.464, 1.339, 24.194], [9.944, 2.661, 18.911], [5.098, 4.463, 10.883], [3.069, 4.276, 20.78], [1.005, 8.849, 19.075], [9.167, 8.681, 13.716], [5.126, 3.789, 17.469], [10.645, 1.455, 15.033], [7.435, 6.057, 16.795], [7.743, 3.126, 13.441], [5.54, 6.876, 14.782], [2.68, 8.386, 17.124], [6.933, 5.616, 15.262], [3.278, 7.057, 19.617], [3.93, 5.005, 14.211], [2.141, 9.34, 15.689], [0.704, 10.134, 16.499], [9.323, 2.605, 13.608], [3.665, 2.9, 17.598], [4.035, 9.222, 14.967], [1.2, 4.581, 16.532], [1.08, 3.354, 15.442], [2.211, 0.472, 14.844], [6.787, 1.823, 13.854], [2.041, 7.591, 18.565], [1.069, 3.65, 18.141], [0.929, 6.346, 18.2], [10.307, 5.608, 16.028], [6.097, 8.621, 16.54], [9.445, 8.087, 16.71]]}, "notes_on_the_results": {"known_limit": "Where our DFT code holds a lanthanide's 4f shell in the core, it uses pslibrary's PAW files with an added f projector. That projector was set by agreement with VASP, so a repeat in VASP isn't wholly independent. "}, "run_times": ["melt and quench of 2 cells with the learned potential PET-MAD, 64 runs (170 atoms): 2,067 to 5,485 s each on 4 vCPUs (AMD EPYC, Intel Xeon).", "r²SCAN relaxation in our DFT code, 127 runs (170 atoms): 118 to 1,572 s each on 16 vCPUs (AMD EPYC, Intel Xeon).", "HSE06 single point in our DFT code, 4 runs (170 atoms): 917 to 1,765 s each on 16 vCPUs (AMD EPYC, Intel Xeon)."]}